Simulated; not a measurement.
{"formula": "CaLaTi2O6", "space_group": "Pc", "property": "a calculation that gave no result", "of": {"calculation": "magnetocrystalline anisotropy", "settings": {"functional": "r2SCAN", "self-consistent": false}}, "method": {"name": "magnetocrystalline anisotropy, for the crystal as relaxed in r²SCAN+U (U = 1.4 eV on Ti)", "program": "dft"}, "notes": ["The remaining notes are on the crystal's structure and ground state.", "r²SCAN+U can choose the wrong magnetic order, or give one to a crystal that really has none.", "A U can give moments to a compound with one d electron that really has none, as it does the metal SrVO₃, and VO₂, whose ions really pair.", "With a U, an order of the d orbitals can distort a crystal far more than it really does."], "structure": {"cell": {"a": 5.499, "b": 5.527, "c": 9.522, "beta": 124.73}, "sites": [["Ca", "2a", 0, 0.2049, 0], ["La", "2a", 0.486, 0.2846, 0.4988], ["Ti", "2a", 0.2418, 0.2485, 0.7501], ["Ti", "2a", 0.7395, 0.2521, 0.2486], ["O", "2a", 0.0725, 0.0338, 0.2879], ["O", "2a", 0.3991, 0.4657, 0.2066], ["O", "2a", 0.4877, 0.0342, 0.7102], ["O", "2a", 0.5664, 0.2641, 0.9936], ["O", "2a", 0.9254, 0.229, 0.5045], ["O", "2a", 0.9919, 0.458, 0.792]], "relaxed_in": "r²SCAN+U (U = 1.4 eV on Ti)", "starting_structure": "a guess, made by putting other elements into another crystal's structure, and relaxing or resizing it with learned potentials"}, "ground_state": {"method": "r²SCAN+U", "program": "dft", "energy_above_hull_meV_per_atom": 0, "magnetic_order": "ferromagnetic"}, "notes_on_the_results": {"notes": ["The anisotropy is not settled, since r²SCAN loses the gap that the crystal has in its ground state; and since the spins' response to spin–orbit coupling could not be solved in second variation. The finest k-mesh has 160 points, with a smearing of 0.1 eV.", "The remaining notes are on the crystal's structure and ground state.", "The crystal's relaxation began in space group Pmn2_1 with 20 atoms in the primitive cell, and didn't keep that symmetry."]}, "run_times": {"this_calculation": ["r²SCAN single point with force-theorem magnetic anisotropy, stopped by an error (20 atoms, 75 k-points, spin-polarised): 71 s on 16 vCPUs (Intel Xeon).", "r²SCAN single point, 4 runs (20 atoms, spin-polarised): from 22 s (75 k-points) to 1.8 min (160 k-points) on 16 vCPUs, summing to 3.8 min.", "pymatgen, Ewald sums of magnetic dipoles: 2 s on 4 vCPUs (Intel Xeon).", "Together these used 79 vCPU-minutes."]}}